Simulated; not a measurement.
{"property": "adsorption energy", "adsorbate": "EtSH", "adsorbate_name": "ethanethiol", "adsorbate_formula": "C2H6S", "surface": "TiN(111), with a full layer of NH in the places of the next N", "series": ["Adsorption of H2S and the thiols, RSH, on TiN(111), with a full layer of NH in the places of the next N, changing the group R", "Adsorption of ethyl compounds, EtX, on TiN(111), with a full layer of NH in the places of the next N, changing the head group X", "Adsorption of EtSH on NHx-ended nitrides, changing the nitride", "Adsorption of EtSH on TiN(111), changing how the surface is ended"], "definition": "The energy of the slab with one adsorbate, less those of the relaxed clean slab and the free adsorbate, so that a negative one means binding. It has no zero-point, thermal or spin–orbit term.", "method": "Plane-wave PAW DFT, with a dipole correction and Gaussian smearing of 0.2 eV, extrapolated to none. r²SCAN+rVV10 relaxed the slabs at a cutoff of 570 eV with a shifted 2×2 mesh, and their energies are single points with a shifted 3×3 mesh. rev-vdW-DF2 and vdW-DF2 each relaxed the lowest structure and its references again, with no search of its own (so a looser form may be lower in it) and with the slab scaled to its own lattice, at 510 eV (570 for vdW-DF2). The free adsorbate is in a box, at Γ with 0.01 eV of smearing, relaxed from a conformer that the learned potential OrbMol chose. The DFT code's cutoffs are the middle of a smooth edge, and its single points have its search for lower electronic states. The slab's runs have no spin.", "slab": "The slab was cut from the bulk crystal, with 7 atomic layers, of which 4 are Ti. The lowest 3 are held at the bulk's places. A held layer of O covers its back. Its cell has 48 Ti, 48 N, 12 H and 12 O, and one adsorbate on one side, which is 1.08 per nm².", "search": "The learned potential PET-MAD with D3 and another learned potential proposed poses from 240 starts and 48 further moves. DFT took a few steps in 10 trials, and went on to relax 4. The search was for the whole molecule, and didn't look for its reactions, whose products may lie much lower. Starts were put in contact, so a barrier may lie between the gas and a structure here.", "known_errors": "This sort of face wasn't checked against measurements. On others r²SCAN+rVV10 mostly bound small adsorbates too strongly, with mean errors of 23% for atoms, radicals and CO on bare metals, 31% for other molecules there and 41% on bare conducting compounds. Against the RPA on its own structures, on Cu, Ru, Mo and TiN, r²SCAN+rVV10 bound molecules more strongly by 0.42 eV on average (44%, in 38 cases), and atoms and radicals by 0.45 eV (12%, in 17). rev-vdW-DF2 did so by 21% and 13%. In 70 random cases, two searches that were at least as thorough as this one differed by over 0.05 eV in five (by up to 1.2 eV, or about 50%), and in a sixth only one of them found a minimum with the molecule whole. So a lower structure is missed in a few per cent or more. In 25 cases, 1.3 to 2 times the area moved the energy by 0.02 eV on average (1%), and 0.19 at most. On ten metallic faces two more held layers moved CO's and O's energies by 0.06 eV on average (2%), and by 0.13 at most.", "notes": ["The full, ordered layer is an idealised ending."], "adsorption_energy_eV": {"r²SCAN+rVV10": -0.43, "rev-vdW-DF2": -0.37, "vdW-DF2": -0.36}, "agreement": "The 3 functionals agree on the sign. They span 0.07 eV, or 16% of r²SCAN+rVV10's value.", "in_r²SCAN+rVV10": {"geometry": {"about": "A bond here is a distance within 0.4 Å of the sum of two covalent radii, or 0.3 Å with H.", "binding": "No atom of it is within bonding distance of the surface, and it has no ordinary hydrogen bond.", "pair_that_comes_nearest_to_a_bond_ang": {"adsorbate S to surface H": 2.71}, "height_of_its_lowest_S_over_the_outermost_N_ang": 3.27, "largest_move_in_the_slab_but_for_H_ang": {"Ti": 0.03}, "shortest_distance_to_its_periodic_images_ang": 6.83}, "parts_of_the_energy_eV": {"straining_the_slab": 0.03, "straining_the_adsorbate": 0.01, "joining_the_two_in_those_shapes": -0.47}, "rVV10's_term_within_the_whole_eV": -0.27, "bader_charges_e": {"net_on_the_adsorbate's_atoms": -0.01}, "dipole_of_the_free_adsorbate_debye": 1.72, "work_function_clean_and_covered_eV": [2.49, 2.81], "other_relaxed_structures": [{"binding": "No atom of it is within bonding distance of the surface, and it has no ordinary hydrogen bond.", "energy_from_the_same_zero_eV": -0.39}], "structure": {"about": "In Å, from the slab's nearest atom, with z along the outward normal.", "cell_ang": [[10.347, 0.0, 0.0], [-5.174, 8.961, 0.0], [0.0, 0.0, 31.0]], "adsorbate": ["C 1.84 -0.71 2.33", "C 1.13 -2.05 2.37", "S -0.69 -1.93 2.27", "H 2.92 -0.85 2.44", "H 1.66 -0.20 1.38", "H 1.50 -0.07 3.14", "H 1.47 -2.71 1.56", "H 1.32 -2.57 3.31", "H -0.75 -1.58 0.97"], "nearest_atoms_of_the_slab": ["H 0.00 0.00 0.00", "H -0.06 -3.27 -0.01", "H -2.68 -1.68 0.00", "H 2.68 -1.65 0.00", "H 2.63 1.38 0.00", "N 0.02 -0.15 -1.00", "N 0.02 -3.15 -1.01", "N -2.57 -1.65 -1.01", "H 2.61 -4.67 0.01", "N 2.61 -1.65 -1.01", "N 2.61 1.34 -1.01", "H 5.19 -0.16 0.01", "N 2.61 -4.64 -1.01", "Ti 0.88 -1.65 -2.05", "Ti -1.71 -0.16 -2.07", "Ti -1.71 -3.13 -2.08", "H -2.58 1.33 0.01", "H -2.56 -4.62 0.01", "H 0.03 2.83 0.01", "Ti 0.89 1.35 -2.09"]}}, "as_the_other_functionals_relaxed_it": {"rev-vdW-DF2": {"lattice_longer_by_percent": 0.1, "distance_from_its_S_to_H_ang": 2.73}, "vdW-DF2": {"lattice_longer_by_percent": 2.5, "distance_from_its_S_to_H_ang": 2.88}}, "orbital_levels_from_the_vacuum_eV": {"about": "An empty level within 1.2 eV of the vacuum is left out.", "r²SCAN+rVV10": {"free_adsorbate": {"highest_filled": -5.78}}}, "runs_below": "They are those on the slab with its adsorbate, and any that ran out of memory. The references' had like inputs, and are left out with their warnings. The first steps were stopped after six on purpose, which the DFT code can call a failure.", "run_times": ["relaxations with a learned potential, and not DFT (129 atoms): 21 s on one shared H100.", "search for poses with the learned potential PET-MAD-S 1.6.0 and D3 (129 atoms): 1,438 s on 16 vCPUs (AMD EPYC).", "r²SCAN+rVV10 first steps from several poses in the DFT code, 3 runs (129 atoms): 632 to 1,079 s each on 8 vCPUs (AMD EPYC).", "r²SCAN+rVV10 relaxation, 3 runs (129 atoms): 73 to 438 s each on 8 vCPUs (AMD EPYC).", "run in the DFT code that needed more memory, 2 runs: 398 to 677 s each on 8 vCPUs (AMD EPYC).", "r²SCAN+rVV10 single point (129 atoms): 470 s on 16 vCPUs (AMD EPYC).", "r²SCAN+rVV10 single point, 3 runs (129 atoms): 571 to 846 s each on 8 vCPUs (AMD EPYC).", "rev-vdW-DF2 relaxation (129 atoms): 689 s on 8 vCPUs (AMD EPYC).", "rev-vdW-DF2 single point (129 atoms): 149 s on 8 vCPUs (AMD EPYC).", "vdW-DF2 relaxation (129 atoms): 866 s on 8 vCPUs (AMD EPYC).", "vdW-DF2 single point (129 atoms): 266 s on 8 vCPUs (Intel Xeon)."]}